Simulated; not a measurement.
{"material": "amorphous Al₇₀Mg₃₀ oxide", "family": "silicate glasses and oxynitrides", "design": {"base": "Al", "second": "Mg", "second_percent": 30, "third": null, "third_percent": 0, "fourth": null, "fourth_percent": 0, "nitrogen": 0}, "nominal_atomic_percent": {"Al": 29.79, "Mg": 12.77, "O": 57.45}, "method": "One cell of this glass, which learned potentials quenched from the melt and DFT then relaxed. One cell's values scatter about the glass's. Springs kept the hot anions from pairing. So fast a quench leaves more disorder than a real glass has, and the composition may really crystallise or unmix. VASP then calculated the cells in r²SCAN+rVV10 at one k-point, without spin. A cell counts as relaxed if no force is over 0.15 eV/Å. A learned potential proposes how the ions follow a strain or a field, and directions in which it slides are pinned. That can leave one cell's modulus a fifth too high. The moduli are Voigt's averages, an upper bound. Neighbours are counted within 1.32 times the cation's usual distance to its three nearest anions, and their means are over the cations. The mean bond length averages each kind of bond's median. The formation energy is from the elements' crystals and molecules, whose runs had their own cutoff and k-meshes, with no correction. The electrons' responses are plain r²SCAN's. The spectrum is of independent electrons on a finer mesh, with the empty bands raised by HSE06's shift. Tauc's line is fitted where α is 30,000 to 200,000 per cm, and no gap is given where it ends well below the cells' lowest transitions. The index is at 633 nm, from ε∞ in a finite field, with that spectrum's dispersion.", "check_against_measurements": {"summary": "Against measurements on dense films and bulk glasses of oxides and oxynitrides, this method's mean error, and its root-mean-square error in a change, were: density 1% low and 5% (45 cases); Young's modulus 18% low and 21% (29 cases); index 1% high and 3% (34 cases); dielectric constant κ 3% low and 37% (76 cases); Tauc gap 13% low and 23% (31 cases, and 1 with no value). Over amorphous materials of all sorts, they were 1% high and 2% for 50 bond lengths, and 1% high and 13% for 53 coordination numbers. No formation energy or thermal conductivity was compared.", "properties": {"density": {"bar": "met", "least_change_taken_as_resolved": "12%"}, "Young's modulus": {"bar": "missed, with an error in a change of 21% (23% among films), against a bar of 11% and 64% for predicting no change", "least_change_taken_as_resolved": "26%"}, "refractive index": {"bar": "missed, with an error in a change of 4.1% among films, against a bar of 3.5% and 19% for predicting no change", "least_change_taken_as_resolved": "7%"}, "dielectric constant κ": {"bar": "missed, with an error in a change of 37% (45% among films), against a bar of 15% and 90% for predicting no change", "least_change_taken_as_resolved": "45%"}, "Tauc gap": {"bar": "missed, with an error in a change of 23%, against a bar of 9% and 39% for predicting no change", "least_change_taken_as_resolved": "26%"}, "mean bond length": {"bar": "missed, with an error in a change of 2.7% among films, against a bar of 2% and 22% for predicting no change", "least_change_taken_as_resolved": "4%"}, "mean coordination number": {"bar": "missed, with an error in a change of 13% (15% among films), against a bar of 10% and 69% for predicting no change", "least_change_taken_as_resolved": "17%"}}}, "atoms_in_the_cell": {"Al": 30, "Mg": 13, "O": 58}, "density_g_per_cm3": 3.099, "youngs_modulus_gpa": 135.727, "mean_coordination": 4.628, "mean_bond_length_angstrom": 1.874, "formation_energy_ev_per_atom": -3.14, "static_dielectric_constant": 8.835, "refractive_index": 1.672, "tauc_gap_ev": 5.247, "bulk_modulus_gpa": 107.612, "shear_modulus_gpa": 52.616, "electronic_dielectric_constant": 2.752, "hse06_gap_between_levels_at_gamma_ev": 4.928, "failures": [], "structure_from_the_learned_potential": {"cubic_cell_side_angstrom": 10.327, "positions_angstrom": {"Al": [[2.131, 5.732, 8.409], [7.781, 6.645, 7.444], [4.538, 6.032, 6.776], [5.43, 3.373, 8.218], [2.515, 6.814, 1.183], [5.481, 7.736, 4.375], [7.937, 1.26, 5.854], [10.059, 6.417, 2.343], [4.83, 4.241, 1.889], [7.037, 0.156, 1.028], [0.451, 3.773, 2.905], [1.129, 8.191, 3.761], [0.542, 7.736, 9.65], [2.658, 9.502, 0.049], [4.315, 1.068, 1.703], [6.932, 0.924, 8.485], [2.913, 0.361, 4.592], [1.147, 3.183, 8.601], [5.266, 8.426, 1.284], [0.5, 1.459, 6.079], [2.693, 3.068, 3.984], [7.308, 5.398, 3.308], [7.198, 4.611, 0.017], [9.203, 9.267, 7.618], [7.752, 7.558, 10.126], [5.395, 3.344, 5.031], [3.895, 0.423, 7.742], [3.131, 3.385, 6.966], [4.738, 6.107, 9.917], [8.722, 1.252, 3.114]], "Mg": [[1.809, 8.904, 6.971], [9.95, 5.109, 10.154], [0.002, 6.497, 6.45], [9.377, 1.852, 0.205], [2.559, 2.752, 0.452], [8.247, 8.445, 4.539], [8.778, 4.06, 5.005], [5.924, 0.298, 4.064], [8.693, 3.795, 7.906], [2.469, 5.947, 4.765], [9.651, 9.084, 1.237], [1.33, 0.82, 2.394], [6.293, 8.83, 7.151]], "O": [[1.522, 1.523, 4.587], [6.85, 4.219, 4.491], [1.566, 2.432, 7.103], [3.857, 6.441, 8.449], [1.436, 4.335, 4.285], [2.742, 9.786, 8.672], [5.045, 4.268, 6.737], [0.81, 2.253, 9.969], [6.103, 6.834, 7.006], [9.398, 2.817, 3.44], [3.327, 10.102, 6.17], [4.493, 2.706, 1.099], [7.733, 0.931, 10.004], [2.642, 5.173, 6.669], [4.145, 2.171, 8.008], [7.063, 1.044, 2.519], [3.659, 8.074, 0.561], [5.513, 10.272, 8.19], [5.604, 4.529, 9.551], [2.004, 9.624, 3.51], [9.462, 7.036, 0.587], [6.949, 7.011, 3.762], [8.658, 5.299, 6.613], [9.891, 9.132, 9.241], [0.214, 4.618, 8.347], [9.077, 5.48, 3.518], [9.802, 8.118, 3.105], [7.943, 0.185, 7.248], [2.685, 3.998, 8.94], [9.253, 2.437, 6.232], [9.758, 0.655, 1.801], [1.261, 8.647, 0.709], [0.244, 4.862, 1.598], [1.315, 7.491, 5.337], [3.673, 2.671, 5.426], [1.873, 2.759, 2.355], [6.022, 7.139, 0.254], [6.597, 4.772, 1.728], [8.578, 3.595, 10.131], [8.879, 7.889, 6.423], [6.288, 9.08, 5.222], [1.071, 7.25, 7.967], [7.665, 8.243, 8.497], [4.143, 0.987, 3.453], [4.955, 8.589, 2.959], [1.662, 6.791, 2.743], [4.297, 4.006, 3.546], [1.57, 6.26, 10.108], [5.316, 10.195, 0.856], [8.61, 0.255, 4.552], [2.767, 0.66, 0.969], [7.924, 5.87, 9.235], [4.24, 6.744, 5.153], [6.981, 2.633, 8.037], [3.868, 5.55, 1.096], [0.259, 10.158, 6.727], [7.641, 8.861, 1.075], [6.349, 1.798, 5.325]]}}, "structure_relaxed_by_dft": {"cubic_cell_side_angstrom": 10.323, "positions_angstrom": {"Al": [[2.123, 5.722, 8.394], [7.777, 6.648, 7.437], [4.532, 6.033, 6.77], [5.428, 3.373, 8.218], [2.504, 6.814, 1.176], [5.48, 7.739, 4.376], [7.933, 1.253, 5.854], [10.049, 6.411, 2.342], [4.83, 4.244, 1.889], [7.036, 0.155, 1.025], [0.452, 3.775, 2.919], [1.126, 8.191, 3.752], [0.542, 7.726, 9.638], [2.658, 9.493, 0.046], [4.311, 1.069, 1.694], [6.926, 0.928, 8.482], [2.911, 0.354, 4.589], [1.143, 3.171, 8.597], [5.264, 8.423, 1.281], [0.503, 1.453, 6.077], [2.699, 3.067, 3.988], [7.309, 5.4, 3.315], [7.195, 4.615, 0.02], [9.196, 9.265, 7.622], [7.748, 7.555, 10.114], [5.392, 3.343, 5.032], [3.891, 0.418, 7.739], [3.129, 3.385, 6.964], [4.732, 6.11, 9.908], [8.723, 1.244, 3.118]], "Mg": [[1.807, 8.893, 6.962], [9.968, 5.087, 10.16], [10.319, 6.503, 6.423], [9.37, 1.857, 0.217], [2.559, 2.76, 0.453], [8.248, 8.448, 4.536], [8.771, 4.052, 5.013], [5.916, 0.3, 4.062], [8.684, 3.817, 7.915], [2.469, 5.95, 4.758], [9.651, 9.074, 1.225], [1.33, 0.825, 2.391], [6.288, 8.828, 7.149]], "O": [[1.528, 1.524, 4.591], [6.846, 4.221, 4.496], [1.568, 2.422, 7.102], [3.849, 6.443, 8.439], [1.436, 4.335, 4.296], [2.742, 9.771, 8.664], [5.043, 4.27, 6.74], [0.806, 2.265, 9.984], [6.096, 6.834, 6.997], [9.396, 2.812, 3.446], [3.328, 10.086, 6.166], [4.492, 2.71, 1.098], [7.733, 0.936, 10.001], [2.643, 5.17, 6.661], [4.144, 2.168, 8.007], [7.068, 1.034, 2.521], [3.661, 8.067, 0.558], [5.51, 10.267, 8.191], [5.601, 4.533, 9.548], [1.996, 9.627, 3.5], [9.447, 7.018, 0.586], [6.95, 7.013, 3.767], [8.661, 5.3, 6.607], [9.884, 9.125, 9.249], [0.217, 4.612, 8.345], [9.079, 5.477, 3.526], [9.794, 8.113, 3.097], [7.94, 0.187, 7.251], [2.682, 3.993, 8.926], [9.253, 2.427, 6.238], [9.758, 0.649, 1.802], [1.268, 8.622, 0.709], [0.254, 4.858, 1.607], [1.317, 7.495, 5.33], [3.677, 2.671, 5.429], [1.876, 2.761, 2.361], [6.019, 7.142, 0.246], [6.594, 4.783, 1.732], [8.578, 3.601, 10.134], [8.875, 7.891, 6.415], [6.287, 9.085, 5.223], [1.062, 7.241, 7.956], [7.669, 8.241, 8.485], [4.134, 0.992, 3.445], [4.958, 8.594, 2.957], [1.656, 6.79, 2.737], [4.301, 4.004, 3.546], [1.564, 6.247, 10.096], [5.314, 10.192, 0.852], [8.613, 0.247, 4.553], [2.761, 0.658, 0.963], [7.916, 5.864, 9.218], [4.234, 6.751, 5.151], [6.982, 2.639, 8.032], [3.863, 5.548, 1.093], [0.258, 10.151, 6.734], [7.645, 8.858, 1.068], [6.35, 1.797, 5.319]]}}, "run_times": ["melt and quench on the learned potential PET-MAD-S 1.6 (with VASP's single points, to correct its pressure), 6 runs (99 to 101 atoms): 5,243 to 6,718 s each on 4 vCPUs (AMD EPYC, Intel Xeon).", "r²SCAN+rVV10 relaxation in VASP, 6 runs (99 to 101 atoms): 217 to 277 s each on 16 vCPUs (AMD EPYC).", "r²SCAN response to a field in VASP, 4 runs (101 atoms): 596 to 1,041 s each on 16 vCPUs (AMD EPYC).", "r²SCAN+rVV10 force constants in VASP, 4 runs (101 atoms): 514 to 866 s each on 16 vCPUs (AMD EPYC).", "r²SCAN+rVV10 elastic constants in VASP, 6 runs (99 to 101 atoms): 547 to 1,217 s each on 16 vCPUs (AMD EPYC, Intel Xeon).", "HSE06 levels in VASP, 4 runs (101 atoms): 83 to 197 s each on 16 vCPUs (AMD EPYC, Intel Xeon).", "r²SCAN optical spectrum in VASP, 4 runs (101 atoms): 398 to 662 s each on 16 vCPUs (AMD EPYC)."]}